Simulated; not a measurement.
{"material": "amorphous SiO₂/largely crystalline HfO₂ with an oxide layer of 75% Lu and 25% V", "family": "dipole layers between amorphous silica and largely crystalline hafnia", "design": {"dopant": "Lu", "codopant": "V", "share": 25}, "added_cations_1e14_per_cm2": {"Lu": 5.44, "V": 1.81}, "method": "Learned potentials made this structure. NEP89 quenched the two films, and PET-MAD relaxed them, and then, with every mass set to 25 u, melted the middle of the stack at 5000 K, held it at 3200 K for 4.5 ps, cooled it to 1400 K in 9 ps and then to 100 K, and relaxed it. r²SCAN at 500 eV (PAW, Γ point, dipole correction) then relaxed it for up to 12 steps, towards 0.12 eV/Å. Atoms tagged 0 stayed where the potentials put them, and those tagged 2 moved as one body. The undoped stacks' and crystalline oxides' values were calculated beforehand in the DFT code, with the same PAW files. A threshold shift is the vacuum step of a blank, which is the same stack with a layer of HfO₂, less this stack's.", "check_against_measurements": "This method missed its check: for six elements, differences between mean shifts were 0.32 V off, where 0.25 was allowed and predicting no change gives 0.44. That supports a large change's direction, and not its size. The other quantities are unchecked. No measured shift was compared for Lu. No measured shift was compared for V.", "limits": "There is no silicon channel, gate metal or fixed charge, and the layer was put at the interface by hand. The potentials have no explicit long-range electrostatics. PET-MAD's energies favour large dipoles more than r²SCAN's do, so it probably exaggerates differences between layers. The slab's free faces can set its gap. The melt's height is fixed by an assumed volume for each oxide, which the added thickness mostly repeats.", "note": "This is one small glass. Its step scatters from glass to glass by 0.6 to 1.2 V, depending on the layer, so only the mean of many is a prediction. A state's shares are as the DFT code divides it among the atoms, and another division would give other shares.", "zero_of_the_shifts": "The blank only adds HfO₂ to HfO₂, which should shift nothing, yet its vacuum step lies 0.26 ± 0.05 V from that of the stack with no layer, for an unknown cause. So the zero of these shifts is unsure by about that much, and those from the blank were mostly more negative than the measured ones. This layer's mean shift is negative from the blank and positive from the stack with no layer, so the calculation doesn't show which way it moves a threshold.", "threshold_shift_of_all_cells_V": {"mean": -0.107, "standard_error": 0.081, "cells": 127, "mean_from_the_stack_with_no_layer": 0.166}, "r2SCAN": {"vacuum_step_hafnia_less_silica_eV": -1.877, "slab_gap_eV": 2.528, "highest_filled_state_shares": {"Si": 0.01, "O": 0.92, "Hf": 0.01, "V": 0.0, "Lu": 0.06}, "lowest_empty_state_shares": {"Si": 0.01, "O": 0.29, "Hf": 0.01, "V": 0.68, "Lu": 0.01}, "threshold_shift_V": 0.183, "largest_force_left_eV_per_angstrom": 0.087, "dopants": {"Lu": {"effective_coordination_number": 4.83, "oxygen_bond_angstrom": 2.171, "share_of_its_oxygens_on_Si": 0.46, "share_of_its_oxygens_on_Hf": 0.5}, "V": {"effective_coordination_number": 3.56, "oxygen_bond_angstrom": 1.694, "share_of_its_oxygens_on_Si": 0.38, "share_of_its_oxygens_on_Hf": 0.12}}, "Si_O_Si_bridges": 41, "oxygens_on_one_Si": 14, "O_O_bonds": 0}, "structure_from_the_learned_potentials": {"cell_angstrom": [10.5, 10.5, 29.0], "elements": "Si O O O O O Si O O O O O Si Si O Si O O O Si O O O Si O Si Si Si O O Si Si O Si Si Si O O O Si Si O Si O O Si O O O O O Si O Si O O O O Si O Si O Si O O O O O O O O O O O O O O O Hf Hf O O O O O Hf Hf Hf Hf O O O O O O O Hf O Hf Hf O Hf O Hf Hf O O O O O Hf O O O O O O Hf O O O Hf O O Hf Hf O Hf O O Hf O Hf Hf O Hf O O O O O O Hf Hf O V O O Lu O O O O O O Lu V Lu Lu O O O Lu O O Lu", "tags": "1101111100111111100001001000011101100010000010000010101010100010111001111112221212212121112122112122222122211121121221121211111222122122111222111111111111111111111111", "positions_angstrom": [[9.827, 2.309, 11.378], [1.877, 4.981, 12.921], [5.498, 1.942, 7.576], [5.073, 8.772, 11.625], [2.277, 1.409, 13.947], [3.638, 7.413, 9.911], [2.421, 6.607, 9.246], [5.49, 4.265, 15.6], [8.62, 5.064, 6.476], [3.021, 6.167, 7.782], [0.408, 3.502, 11.633], [7.778, 5.059, 11.416], [5.128, 7.901, 10.315], [7.111, 3.651, 11.814], [9.19, 9.332, 13.059], [8.78, 7.796, 12.698], [6.062, 6.575, 10.482], [2.45, 4.68, 5.573], [6.457, 4.384, 7.805], [3.416, 8.642, 6.037], [3.221, 0.674, 7.216], [8.248, 5.958, 8.999], [1.993, 8.897, 6.833], [6.089, 3.212, 6.754], [1.805, 7.688, 12.105], [8.752, 9.887, 7.098], [2.376, 6.126, 6.267], [6.188, 8.374, 7.588], [5.011, 3.895, 5.75], [4.38, 1.174, 12.377], [1.834, 4.292, 11.418], [4.323, 2.266, 11.179], [9.232, 0.253, 5.799], [7.663, 6.332, 10.458], [8.743, 0.342, 13.413], [0.744, 7.982, 7.36], [3.233, 3.182, 7.569], [9.786, 8.64, 7.271], [1.112, 7.524, 8.895], [7.53, 5.58, 7.592], [8.826, 3.444, 6.377], [0.48, 1.343, 7.416], [0.002, 1.269, 5.856], [3.533, 9.895, 5.007], [1.934, 5.345, 10.199], [3.462, 3.5, 5.969], [7.404, 2.807, 5.906], [4.726, 8.61, 6.97], [8.807, 0.345, 8.417], [3.287, 2.171, 5.062], [8.823, 0.908, 14.98], [3.953, 1.818, 8.118], [1.806, 7.116, 14.712], [2.821, 0.724, 5.61], [3.061, 3.265, 11.417], [9.991, 2.781, 5.45], [5.702, 3.147, 11.153], [9.069, 2.975, 7.919], [4.224, 4.097, 16.55], [6.768, 6.92, 7.17], [9.789, 1.638, 8.476], [0.836, 6.633, 6.429], [3.812, 0.99, 13.954], [7.237, 9.408, 6.924], [4.006, 1.603, 9.712], [10.345, 1.719, 9.972], [8.258, 2.642, 11.256], [3.229, 7.18, 5.356], [1.272, 0.677, 5.095], [8.566, 7.53, 11.102], [9.832, 1.265, 12.617], [5.966, 8.685, 9.147], [2.379, 9.0, 16.667], [4.069, 5.37, 20.081], [3.813, 1.897, 20.341], [10.123, 5.411, 23.944], [2.066, 5.417, 23.983], [7.634, 3.669, 22.175], [4.47, 8.827, 16.345], [0.918, 0.162, 23.564], [1.663, 3.406, 18.835], [10.16, 3.661, 21.987], [2.067, 8.911, 23.983], [6.94, 3.82, 13.413], [4.867, 5.423, 23.925], [5.004, 3.537, 19.81], [3.498, 8.916, 22.449], [10.342, 7.187, 19.819], [4.978, 0.161, 19.852], [8.162, 5.914, 15.88], [4.869, 1.922, 23.927], [0.895, 8.914, 20.176], [10.16, 7.163, 21.987], [4.908, 7.168, 21.967], [5.2, 7.572, 15.006], [6.819, 3.991, 19.348], [8.751, 5.419, 22.471], [9.168, 5.472, 20.384], [8.75, 1.919, 22.471], [0.918, 7.164, 23.566], [7.636, 7.171, 22.176], [6.159, 0.171, 23.559], [4.867, 8.92, 23.923], [7.87, 2.493, 18.634], [0.919, 3.663, 23.566], [2.38, 0.163, 22.165], [4.908, 3.666, 21.971], [9.443, 7.697, 18.037], [9.946, 6.843, 13.302], [7.8, 2.852, 16.657], [6.16, 3.67, 23.558], [3.783, 5.531, 17.157], [8.857, 8.937, 20.23], [7.307, 5.421, 23.988], [9.261, 1.95, 20.269], [2.382, 3.666, 22.169], [10.123, 8.919, 23.943], [5.067, 7.249, 19.768], [4.148, 7.904, 18.153], [2.069, 1.912, 23.983], [4.192, 9.972, 14.497], [6.16, 7.171, 23.556], [6.384, 9.247, 16.961], [6.343, 1.487, 19.455], [7.557, 8.486, 18.393], [9.297, 4.45, 16.376], [1.506, 7.275, 18.372], [3.499, 1.916, 22.451], [7.31, 1.922, 23.993], [7.632, 0.172, 22.177], [10.473, 3.926, 19.994], [7.307, 8.922, 23.989], [3.498, 5.418, 22.451], [2.093, 5.29, 18.162], [2.379, 7.166, 22.164], [8.75, 8.922, 22.47], [2.762, 3.479, 16.077], [3.673, 8.94, 20.369], [0.604, 5.41, 16.816], [4.907, 0.169, 21.97], [10.127, 1.913, 23.94], [10.158, 0.159, 21.984], [2.408, 9.123, 18.721], [10.125, 0.023, 19.862], [1.238, 0.402, 18.729], [1.232, 6.709, 13.209], [7.131, 0.488, 13.312], [8.975, 0.478, 18.039], [6.536, 5.911, 14.676], [9.493, 3.718, 18.307], [10.271, 9.593, 16.063], [1.151, 5.557, 20.02], [6.214, 9.061, 19.856], [7.357, 7.514, 13.398], [9.94, 3.673, 14.749], [6.718, 2.334, 14.882], [9.819, 0.611, 16.425], [0.641, 7.652, 16.427], [5.85, 9.118, 13.422], [4.741, 1.851, 14.949], [3.879, 0.106, 18.148], [0.635, 1.67, 16.372], [1.409, 3.203, 14.463], [6.681, 6.808, 18.768], [4.434, 3.12, 17.876], [2.523, 1.822, 17.678]]}, "structure_after_r2SCAN": {"cell_angstrom": [10.5, 10.5, 29.0], "elements": "Si O O O O O Si O O O O O Si Si O Si O O O Si O O O Si O Si Si Si O O Si Si O Si Si Si O O O Si Si O Si O O Si O O O O O Si O Si O O O O Si O Si O Si O O O O O O O O O O O O O O O Hf Hf O O O O O Hf Hf Hf Hf O O O O O O O Hf O Hf Hf O Hf O Hf Hf O O O O O Hf O O O O O O Hf O O O Hf O O Hf Hf O Hf O O Hf O Hf Hf O Hf O O O O O O Hf Hf O V O O Lu O O O O O O Lu V Lu Lu O O O Lu O O Lu", "tags": "1101111100111111100001001000011101100010000010000010101010100010111001111112221212212121112122112122222122211121121221121211111222122122111222111111111111111111111111", "positions_angstrom": [[9.927, 2.368, 11.374], [1.976, 5.123, 12.894], [5.498, 1.942, 7.576], [5.091, 8.791, 11.607], [2.386, 1.525, 13.993], [3.655, 7.451, 9.882], [2.437, 6.642, 9.234], [5.649, 4.382, 15.623], [8.62, 5.064, 6.476], [3.021, 6.167, 7.782], [0.548, 3.519, 11.653], [7.822, 5.16, 11.453], [5.142, 7.921, 10.297], [7.192, 3.72, 11.809], [9.255, 9.399, 13.052], [8.835, 7.881, 12.613], [6.071, 6.59, 10.454], [2.45, 4.68, 5.573], [6.457, 4.384, 7.805], [3.416, 8.642, 6.037], [3.221, 0.674, 7.216], [8.258, 5.957, 8.994], [1.993, 8.897, 6.833], [6.089, 3.212, 6.754], [1.838, 7.819, 12.019], [8.752, 9.887, 7.098], [2.376, 6.126, 6.267], [6.188, 8.374, 7.588], [5.011, 3.895, 5.75], [4.471, 1.284, 12.397], [1.931, 4.366, 11.425], [4.413, 2.344, 11.168], [9.232, 0.253, 5.799], [7.68, 6.388, 10.44], [8.818, 0.421, 13.394], [0.744, 7.982, 7.36], [3.233, 3.182, 7.569], [9.786, 8.64, 7.271], [1.116, 7.539, 8.895], [7.53, 5.58, 7.592], [8.826, 3.444, 6.377], [0.48, 1.343, 7.416], [0.002, 1.269, 5.856], [3.533, 9.895, 5.007], [1.964, 5.385, 10.185], [3.462, 3.5, 5.969], [7.404, 2.807, 5.906], [4.726, 8.61, 6.97], [8.807, 0.345, 8.417], [3.287, 2.171, 5.062], [8.888, 1.046, 14.944], [3.953, 1.818, 8.118], [1.827, 7.372, 14.631], [2.821, 0.724, 5.61], [3.196, 3.388, 11.442], [9.991, 2.781, 5.45], [5.808, 3.196, 11.109], [9.069, 2.975, 7.919], [4.353, 4.336, 16.546], [6.768, 6.92, 7.17], [9.789, 1.638, 8.476], [0.836, 6.633, 6.429], [3.917, 1.095, 13.974], [7.237, 9.408, 6.924], [4.031, 1.657, 9.725], [10.379, 1.759, 9.956], [8.372, 2.752, 11.263], [3.229, 7.18, 5.356], [1.272, 0.677, 5.095], [8.567, 7.636, 11.019], [9.925, 1.313, 12.6], [5.987, 8.709, 9.142], [2.561, 9.27, 16.661], [4.308, 5.703, 20.106], [4.006, 2.228, 20.37], [10.37, 5.747, 23.96], [2.313, 5.753, 24.0], [7.882, 4.005, 22.192], [4.643, 9.006, 16.321], [1.165, 0.498, 23.58], [1.796, 3.716, 18.803], [10.408, 3.997, 22.003], [2.315, 9.247, 24.0], [6.996, 3.866, 13.405], [5.115, 5.759, 23.941], [5.198, 3.863, 19.815], [3.746, 9.252, 22.465], [10.522, 7.501, 19.816], [5.147, 0.504, 19.861], [8.267, 6.077, 15.846], [5.117, 2.258, 23.943], [1.094, 9.219, 20.179], [10.407, 7.499, 22.004], [5.156, 7.504, 21.983], [5.356, 7.715, 15.015], [6.995, 4.307, 19.29], [8.998, 5.755, 22.488], [9.364, 5.809, 20.4], [8.998, 2.255, 22.487], [1.166, 7.5, 23.582], [7.884, 7.507, 22.192], [6.406, 0.507, 23.575], [5.115, 9.256, 23.939], [8.062, 2.792, 18.644], [1.167, 3.999, 23.582], [2.627, 0.499, 22.182], [5.155, 4.002, 21.987], [9.619, 8.028, 18.03], [10.007, 6.904, 13.154], [8.054, 2.989, 16.643], [6.408, 4.006, 23.575], [3.914, 5.795, 17.086], [9.063, 9.253, 20.253], [7.555, 5.757, 24.004], [9.463, 2.277, 20.275], [2.63, 4.002, 22.185], [10.371, 9.255, 23.959], [5.285, 7.59, 19.779], [4.311, 8.162, 18.17], [2.317, 2.248, 23.999], [4.28, 10.057, 14.454], [6.408, 7.507, 23.572], [6.534, 9.528, 16.912], [6.526, 1.81, 19.463], [7.738, 8.84, 18.368], [9.472, 4.682, 16.344], [1.666, 7.578, 18.36], [3.747, 2.252, 22.468], [7.558, 2.258, 24.01], [7.88, 0.508, 22.193], [10.646, 4.245, 19.991], [7.555, 9.258, 24.005], [3.746, 5.754, 22.467], [2.235, 5.6, 18.137], [2.627, 7.502, 22.18], [8.998, 9.258, 22.486], [2.924, 3.691, 16.021], [3.881, 9.269, 20.379], [0.748, 5.708, 16.79], [5.154, 0.505, 21.986], [10.375, 2.249, 23.956], [10.406, 0.495, 22.0], [2.6, 9.413, 18.726], [10.325, 0.328, 19.878], [1.407, 0.695, 18.724], [1.294, 6.851, 13.144], [7.213, 0.575, 13.267], [9.12, 0.718, 18.061], [6.649, 6.028, 14.635], [9.632, 4.069, 18.319], [10.436, 9.911, 16.083], [1.338, 5.87, 20.012], [6.409, 9.418, 19.818], [7.416, 7.597, 13.321], [10.087, 3.924, 14.702], [6.833, 2.438, 14.928], [9.897, 0.904, 16.421], [0.805, 7.965, 16.414], [5.929, 9.225, 13.362], [4.858, 1.902, 15.007], [4.036, 0.412, 18.172], [0.701, 1.984, 16.373], [1.532, 3.352, 14.439], [6.886, 7.157, 18.762], [4.539, 3.415, 17.912], [2.66, 2.1, 17.671]]}, "run_times": ["melt and quench of 2 cells with the learned potential PET-MAD, 64 runs (166 atoms): 2,154 to 5,784 s each on 4 vCPUs (AMD EPYC, Intel Xeon).", "r²SCAN relaxation, 128 runs (166 atoms): 105 to 1,331 s each on 16 vCPUs (AMD EPYC, Intel Xeon).", "HSE06 single point, 4 runs (166 atoms): 448 to 877 s each on 16 vCPUs (AMD EPYC, Intel Xeon)."]}